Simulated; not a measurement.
{"formula": "Ho2Si4CN6", "space_group": "P2_1/c", "property": "point defect", "of": {"defect": "P on Si's site", "site": ["Si", "4e", 0.4957, 0.521, 0.2502]}, "method": {"name": "HSE06 supercell at one k-point, with the atoms held where r²SCAN left them after a search in PBEsol, and corrected for its size", "program": "VASP 6.6.1, with our DFT code for the band gap and the permittivities, and pydefect 0.10.1 for the correction"}, "notes": ["Only the nearest neighbours are listed, so longer bonds may be left out.", "The remaining notes are on the crystal's structure and ground state.", "Ho is calculated as trivalent, with its 4f electrons held in the core, so their moment and levels are left out. Its PAW file is pslibrary's, regenerated with an added f projector that was set by agreement with VASP.", "The gap in r²SCAN is usually too narrow, but the 4f levels that are left out, above all Pr's and Tb's, can really lie inside a wide gap, and make the real one narrower still."], "caution": "Some of these results are doubtful; see the notes after them.", "values": {"host_band_gap_eV": 4.42, "stable_charges": [1, -1], "transition_levels": [{"charges": "+1/-1", "above_valence_band_eV": 4.04, "below_conduction_band_eV": 0.38}]}, "structure": {"cell": {"a": 5.901, "b": 9.9, "c": 11.839, "beta": 119.6}, "sites": [["Ho", "4e", 0.1552, 0.0877, 0.4175], ["Ho", "4e", 0.1707, 0.0669, 0.9057], ["Si", "4e", 0.1786, 0.2269, 0.6589], ["Si", "4e", 0.2974, 0.7046, 0.8234], ["Si", "4e", 0.3354, 0.7124, 0.5792], ["Si", "4e", 0.4957, 0.521, 0.2502], ["C", "4e", 0.475, 0.7089, 0.247], ["N", "4e", 0.0056, 0.2099, 0.0014], ["N", "4e", 0.021, 0.2388, 0.2466], ["N", "4e", 0.2023, 0.0532, 0.6362], ["N", "4e", 0.2561, 0.5348, 0.7769], ["N", "4e", 0.4409, 0.5445, 0.6009], ["N", "4e", 0.4598, 0.7126, 0.9902]], "relaxed_in": "r²SCAN", "starting_structure": "a calculated one from the Materials Project"}, "ground_state": {"method": "r²SCAN", "program": "our DFT code", "energy_above_hull_meV_per_atom": 0, "magnetic_order_without_4f_moments": "none"}, "notes_on_the_results": {"notes": ["Charges from +1 to −1 were calculated, in a supercell of 104 atoms whose images lie 11.5 Å apart. There, at one mean-value k-point, away from Γ, VASP relaxed 13 defect structures with PBEsol, and then, with r²SCAN, the best at each charge that the defect held. A relaxation stops, often at its first step in the second functional, once it is predicted to gain under 4 meV more in the first or 8 meV in the second, and that gain is counted. One that runs out of steps may have up to 50 meV left. The size correction (after Kumagai and Oba) uses a static permittivity of 14.0 to 18.9 by axis. Of three sites it is on the one that is lowest at a charge of +1, by 0.06 and 0.19 eV in PBEsol. Its other charges were started only there, and on another site its levels may differ. Of the four sites that Si has, only three were calculated.", "VASP then ran HSE06 on three of the defect's structures and on the perfect cell, with the atoms held. Those are the states that were stable in r²SCAN or might become so, and the hybrid hasn't tested any other charge. The valence-band top is the perfect cell's highest level, moved by r²SCAN's step from its k-point to the true top, and the gap of 4.4 eV is HSE06's by our DFT code. The 4f electrons of Ho are held in the core, so any band edge, level or trapping that they would bring is left out.", "As the Fermi level rises through the gap, the defect's charge goes from +1 to −1. (+1/−1) lies 4.04 eV above the valence-band top and 0.38 eV below the conduction-band bottom. It takes more than one electron at once (negative U), and there the charge 0 lies 0.17 eV higher.", "Counting from the valence-band top, the study from r²SCAN's energies, in the same gap, has (+1/−1) at 4.05 eV.", "At a charge of +1, it has 3 N at 1.65 Å and 1 C at 1.80 Å, where Si had 3 N at 1.74 Å and 1 C at 1.86 Å. At a charge of −1, it has 2 N at 1.66 Å and 1 C at 1.81 Å, where Si had 3 N at 1.74 Å and 1 C at 1.86 Å (of which 1 N is now 2.82 Å away), and lies 0.8 Å off the site.", "HSE06 often makes so wide a gap too narrow, by a few tenths of an eV or, in the widest, by over 2 eV, so levels may lie further from one edge or both than is given, and one just inside the true gap may be missed."], "on_the_method": {"known_error": "Twenty donors' levels were 0.13 eV from measured ones on average, but the eight deeper than 0.1 eV were 0.3 off and the worst 1.2."}}, "run_times": {"this_property": ["Our DFT code, r²SCAN single point (52 atoms, 16 k-points): 12 s on 16 vCPUs (Intel Xeon).", "Our DFT code, HSE06 single point with band energies (52 atoms, 8 k-points, bands at 2 k-points): 5.1 min on 16 vCPUs (Intel Xeon).", "Our DFT code, r²SCAN single point with band energies (52 atoms, 45 k-points, bands at 4 k-points): 22 s on 16 vCPUs (Intel Xeon).", "Our DFT code, r²SCAN DFPT Γ-point phonons, permittivity and Born charges with their ground state (52 atoms, 16 k-points, 72-point k-mesh for the field's response in a reduced basis): 91 min on 16 vCPUs (Intel Xeon).", "pydefect, finite-size charge corrections, 22 runs: 1 to 4 s each on 4 vCPUs, summing to 60 s.", "Its runs, timed or not, include those on the perfect crystal, and the semilocal search for the defect's structures."]}}